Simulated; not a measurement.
{"formula": "Sc2Si2O7", "space_group": "C2/m", "property": "point defect", "of": {"defect": "interstitial Sc"}, "method": {"name": "r²SCAN supercell at one k-point, searched from several starting structures in PBEsol, relaxed in VASP, given its energies by single points in our DFT code, corrected for its size, and set against HSE06's band edges", "program": "VASP 6.6.1 for the supercells' structures, with our DFT code for their energies, our DFT code for the band edges and the permittivity, and pydefect 0.10.1 for the correction", "known_error": "This sort of defect wasn't checked systematically, but donors' levels deeper than 0.1 eV were 0.4 eV from measured ones on average, and anion vacancies' 0.6 eV; formation energies were 0.5 eV off for Schottky and Frenkel pairs, nearly all in halides, and a like calculation of neutral oxygen vacancies was 0.8 eV off. All those tests but the oxygen vacancies' had VASP's energies for the supercells, and not our DFT code's. The cells weren't relaxed again in our DFT code, which would usually change the energies only slightly. A capture's relaxation and emission peak are more sensitive to that."}, "notes": ["Charges from +3 to +1 were calculated, in a supercell of 88 atoms whose images lie 10.2 Å apart. There, at one mean-value k-point, away from Γ, VASP relaxed nine defect structures with PBEsol, and then, with r²SCAN, the best at each charge that the defect held. A relaxation stops, often at its first step in the second functional, once it is predicted to gain under 4 meV more in the first or 8 meV in the second, and that gain is counted. One that runs out of steps may have up to 50 meV left. The size correction (after Kumagai and Oba) uses a static permittivity of 8.6 to 11.3 by axis.", "Where Sc has a partly filled d or f shell, its levels are less sure, since r²SCAN misplaces such a shell.", "The remaining notes are on the crystal's structure and ground state.", "The gap in r²SCAN is typically 20 to 30% too narrow, by our tests."], "caution": "Some of these results are doubtful; see the notes after them.", "structure": {"cell": {"a": 6.514, "b": 8.5, "c": 4.688, "beta": 102.81}, "sites": [["Sc", "4g", 0, 0.3097, 0], ["Si", "4i", 0.2239, 0, 0.408], ["O", "2c", 0, 0, 0.5], ["O", "4i", 0.3939, 0, 0.7204], ["O", "8j", 0.2359, 0.1575, 0.2131]], "relaxed_in": "r²SCAN", "starting_structure": "a measured one from the Crystallography Open Database"}, "values": {"host_band_gap_eV": 6.39, "stable_charges": [3, 2, 1, 0], "further_charges_may_be_stable": true, "transition_levels": [{"charges": "+3/+2", "above_valence_band_eV": 3.55, "below_conduction_band_eV": 2.84}, {"charges": "+2/+1", "above_valence_band_eV": 4.65, "below_conduction_band_eV": 1.74}, {"charges": "+1/0", "above_valence_band_eV": null, "below_conduction_band_eV": null}], "formation_energy_with_fermi_level_at_valence_band_top_eV": {"+3": -8.38, "+2": -4.84, "+1": -0.18, "0": null}, "formation_energy_with_fermi_level_in_mid_gap_eV": 1.2, "growth_for_these_energies": {"favours_the_defect": "most", "chemical_potentials_from_elements_at_0_K_eV": {"Sc": -2.68}, "in_equilibrium_with": ["elemental Si", "solid Sc₂O₃ from the Materials Project"]}, "opposite_growth": {"chemical_potentials_from_elements_at_0_K_eV": {"Sc": -8.21}, "in_equilibrium_with": ["O₂ gas at 1000 K and 1 bar", "solid SiO₂ from the Materials Project"], "adds_to_formation_energy_eV": 5.53}, "unpaired_electrons": {"+3": 0, "+2": 1, "+1": 0}, "capture_of_a_carrier": {"charge_before": 2, "captures": "hole", "zero_phonon_line_eV": 3.55, "relaxation_energy_eV": 1.21, "mean_phonon_energy_meV": 66, "huang_rhys_factor": null, "classical_barrier_to_nonradiative_capture_eV": null, "emission_peak_if_radiative_eV": 2.33, "emission_width_at_300_K_eV": 0.72}}, "ground_state": {"method": "r²SCAN", "program": "our DFT code", "energy_above_hull_meV_per_atom": 0, "magnetic_order": "none"}, "notes_on_the_results": {"notes": ["Aligned by the mean electrostatic potential, HSE06's valence-band top lies 0.80 eV below r²SCAN's, and its conduction-band bottom 0.61 eV above r²SCAN's, whose gap is 4.98 eV with the supercell's settings. Unless it is said below, a deep level stays put while those edges move, so its depth changes by that edge's shift.", "The formation energies and levels are from single points in our DFT code with r²SCAN, at the same k-point, on the structures that VASP relaxed: the perfect cell's and the defect's at charges of +3, +2 and +1. The elements' energies are our DFT code's too, as the chemical potentials are. The structures, the spins, the orbitals that decide which states count, the band masses and the relaxation that follows a capture are VASP's. So are r²SCAN's own gap and band edges above, and the energy by which the perfect crystal traps a carrier, which therefore compares only roughly with the energies here.", "The level (+1/0) isn't settled: at a charge of 0, its electron might trap itself in so polar a crystal, and no distortion that would trap it was calculated. It isn't known whether the defect can turn negative.", "At a charge of +3, it has 7 O at 2.05 to 2.28 Å, and one Sc atom has moved 0.8 Å away from it. At a charge of +2, with one unpaired electron and 56% of the atoms' spin on one Sc, it has 7 O at 2.14 to 2.33 Å. At a charge of +1, it has 7 O at 2.19 to 2.39 Å and 2 Sc at 2.64 Å.", "From its element at 0 K, whatever else that would form, it costs 2.68 eV less.", "At a charge of +2 the defect can capture a hole from the valence-band top, which frees 3.55 eV. The atoms then move, by 4.2 amu^½ Å in mass-weighted distance, and give 1.21 eV to phonons, so the emission peaks at 2.33 eV. Of that relaxation, 0.45 eV is the correction for the cell's size, mostly for the ions' polarisation beyond it. The motion and its forces are only those within the cell. By the forces that set off that motion, the phonons' mean energy is 66 meV. That makes the band 0.67 eV wide at half its height in the cold, and 0.72 eV at 300 K. The classical barrier to capture and the Huang–Rhys factor are too sensitive to the small forces that were left on the initial structure to be given. Any error in HSE06's gap passes into these energies. Stiff modes rule the phonons' mean energy, so a Huang–Rhys factor made from it would be a lower bound. The hole is taken from its band's edge, though by this method it first traps itself in this crystal, by 0.85 eV, which would lower the zero-phonon line by as much. In our tests in GaN, this method's emission peaks were 0.15 to 0.9 eV too low.", "These further numbers aren't settled. With a calculated band mass of 2 free-electron masses, a hydrogen-like model would bind the electron at a charge of 0 by roughly 0.28 eV, though it doesn't hold for so tight an orbit.", "These numbers aren't settled, and are only for information. With the Fermi level at the valence-band top, the formation energy came out at 5.96 eV or less at a charge of 0. A bound isn't a run's energy, but that of the next charge with a weakly bound carrier added.", "O₂ is taken as no richer than at 1000 K and 1 bar, and all else is at 0 K. With the Fermi level less than 2.79 eV above the valence-band top its energy is below zero, so it would form until it had pushed the Fermi level back.", "The size correction reaches 2.1 eV, so the energy at a charge of +3 is less sure. Each charge's spin was chosen in PBEsol, at a k-point that splits degenerate levels, so a higher one may be the true one. Only its likeliest places were calculated, so a lower one may have been missed. Only the nearest neighbours are listed, so longer bonds may be left out. HSE06 often makes so wide a gap too narrow, by a few tenths of an eV or, in the widest, by over 2 eV, so levels may lie further from one edge or both than is given, and one just inside the true gap may be missed. The edges' error also passes into the formation energies of charged states, and of those with a shallow or localised carrier."]}, "run_times": {"this_property": ["Our DFT code, r²SCAN single point, 5 runs: from 6 s (11 atoms, 80 k-points) to 91 s (89 atoms, 1 k-point, spin-polarised, charged cell) on 4 vCPUs, summing to 4.0 min.", "Our DFT code, HSE06 single point with band energies (11 atoms, 48 k-points, bands at 2 k-points): 16 s on 16 vCPUs (AMD EPYC).", "Our DFT code, r²SCAN single point with band energies (11 atoms, 144 k-points, bands at 4 k-points): 8 s on 4 vCPUs (AMD EPYC).", "Our DFT code, r²SCAN DFPT Γ-point phonons, permittivity and Born charges with their ground state (11 atoms, 80 k-points, further k-points of its own for the field's response): 67 s on 16 vCPUs (Intel Xeon).", "pydefect, finite-size charge corrections, 14 runs: 2 to 4 s each on 4 vCPUs (AMD EPYC), summing to 37 s.", "Its runs, timed or not, include those on the perfect crystal, and any on an element, but not those behind its hull of competing phases."]}}